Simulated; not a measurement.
{"formula": "Pb4FeSb6S14", "space_group": "Pbam", "property": "relaxed structure and ground state", "method": {"name": "AM05", "program": "VASP 6.6.1", "in_general": "The crystal is relaxed with density functional theory in VASP, a plane-wave PAW code, using AM05, a GGA functional, with spin. DFT starts from a learned potential's guess (PET-MAD or PET-OMat) where that lies near the starting structure, and from the starting structure too where the guess goes far. A few collinear magnetic orders are tried wherever a moment survives, and the relaxation keeps the starting symmetry unless such an order lowers it. All this is at 0 K, for perfectly ordered crystals, without zero-point energy, spin–orbit coupling, a Hubbard U or long-range dispersion forces. VASP gives the energies, forces and stresses, and our own optimiser moves the atoms and the cell, with the stress corrected for the finite cutoff.", "caveats": ["Spin–orbit coupling, which is left out, may narrow or close this gap. In our tests on 186 insulators with lead, pooled over methods from PBE and r²SCAN to hybrids and G₀W₀, it took 0.3 eV off the gap in the median, and up to 1.4."]}, "values": {"volume_Å3_per_atom": 23.06, "density_g_per_cm3": 5.95, "band_gap_eV": 0.33, "least_direct_gap_eV": 0.35, "magnetic_order": "none"}, "structure": {"cell": {"a": 15.554, "b": 19.274, "c": 3.846}, "sites": [["Pb", "4g", 0.0756, 0.2573, 0], ["Pb", "4g", 0.1736, 0.8649, 0], ["Fe", "2a", 0, 0, 0], ["Sb", "4h", 0.109, 0.4464, 0.5], ["Sb", "4h", 0.1314, 0.6594, 0.5], ["Sb", "4h", 0.1824, 0.0683, 0.5], ["S", "4g", 0.0057, 0.3954, 0], ["S", "4g", 0.075, 0.0981, 0], ["S", "4g", 0.2243, 0.7035, 0], ["S", "4g", 0.2254, 0.4913, 0], ["S", "4h", 0.0525, 0.7707, 0.5], ["S", "4h", 0.0806, 0.9671, 0.5], ["S", "4h", 0.1912, 0.3376, 0.5]], "relaxed_in": "AM05", "starting_structure": "a measured one from the Crystallography Open Database", "before_relaxation": {"space_group": "P2_1/c", "cell": {"a": 4.024, "b": 19.074, "c": 15.737, "beta": 91.89}, "sites": [["Pb", "4e", 0.0362, 0.1406, 0.1823], ["Pb", "4e", 0.0585, 0.2398, 0.4253], ["Fe", "2a", 0, 0, 0], ["Sb", "4e", 0.3814, 0.6591, 0.87], ["Sb", "4e", 0.3819, 0.5488, 0.1042], ["Sb", "4e", 0.4109, 0.0633, 0.8198], ["S", "4e", 0.0126, 0.6063, 0.5812], ["S", "4e", 0.031, 0.0038, 0.2859], ["S", "4e", 0.0452, 0.1021, 0.503], ["S", "4e", 0.077, 0.2036, 0.7243], ["S", "4e", 0.4301, 0.7309, 0.4479], ["S", "4e", 0.4492, 0.6591, 0.1826], ["S", "4e", 0.4767, 0.5437, 0.4042]]}}, "measured": ["The calculation began from the structure of COD 9012800 (Léone et al., Solid State Sciences, 2003, doi:10.1016/S1293-2558(03)00090-6)."], "notes_on_the_results": {"notes": ["Relaxed Pb₄FeSb₆S₁₄: space group Pbam, 50 atoms in the primitive cell, 23.06 Å³ per atom, 5.95 g/cm³", "The crystal began in space group P2_1/c with 50 atoms in the primitive cell, and ended within 0.03 Å of this higher symmetry.", "Neighbours: Pb1 has 7 S at 2.82 to 3.28 Å. Pb2 has 8 S at 2.90 to 3.25 Å. Fe has 6 S (2 at 2.22 and 4 at 2.38 Å) [FeS₆ octahedron, angles 72 to 108°]. Sb1 and Sb3 have 5 S at 2.46 to 2.82 Å. Sb2 has 5 S (1 at 2.47, 2 at 2.55 and 2 at 3.06 Å). S1 has 4 Sb (2 at 2.69 and 2 at 3.06 Å) and 1 Pb at 2.87 Å. S2 has 1 Fe at 2.22 Å, 2 Sb at 2.61 Å and 1 Pb at 3.07 Å. S3 has 2 Sb at 2.55 Å (98° apart) and 2 Pb at 3.21 and 3.28 Å. S4 has 4 Sb (2 at 2.78 and 2 at 2.82 Å) and 1 Pb at 2.90 Å. S5 has 1 Sb at 2.47 Å and 4 Pb (2 at 2.82 and 2 at 3.25 Å). S6 has 2 Fe at 2.38 Å, 1 Sb at 2.51 Å, 1 S at 2.81 Å and 2 Pb at 3.11 Å. S7 has 1 Sb at 2.46 Å and 4 Pb (2 at 2.90 and 2 at 3.05 Å). The shortest Sb–Sb distance is 3.39 Å, Fe–Sb 3.67 Å, Pb–Fe 3.75 Å, Pb–Pb 3.85 Å and Fe–Fe 3.85 Å.", "DFT ends in this structure from the starting structure.", "Elemental S couldn't be calculated in AM05, so there is no formation energy.", "Magnetism: no moments. No lower state came from starting with parallel or opposed spins.", "Band gap (AM05): 0.33 eV, indirect, from a point near k = (0.03, 0, 0.08) to a point near k = (0.33, 0, 0). At their nearest, the two edges' k-points lie 0.18 Å⁻¹ apart. The least direct gap is 0.35 eV, at a point near k = (0.33, 0, 0). Spin–orbit coupling, which is left out, may narrow or close this gap. In our tests on 186 insulators with lead, pooled over methods from PBE and r²SCAN to hybrids and G₀W₀, it took 0.3 eV off the gap in the median, and up to 1.4. Here k is in the reciprocal axes of the conventional cell."]}, "run_times": {"this_calculation": ["The learned potential PET-OMat, first guess at the structure, which DFT may not use (50 atoms): 16 s on 4 vCPUs (AMD EPYC).", "VASP, AM05 single point, 8 runs (50 atoms): from 6.5 min (8 k-points, light settings) to 59 min (20 k-points, spin-polarised, light settings) on 32 vCPUs, summing to 4.3 h.", "The learned potential PET-OMat, finite-difference Hessian to precondition DFT's relaxation, 5 runs (50 atoms): 16 to 22 s each on 4 vCPUs (AMD EPYC), summing to 92 s.", "VASP, AM05 relaxation, unfinished (50 atoms, 16 k-points, spin-polarised): 10 h on 32 vCPUs (AMD EPYC).", "VASP, AM05 relaxation, 4 runs (50 atoms): from 45 min (16 k-points, 3 steps) to 6.9 h (8 k-points, spin-polarised, 14 steps) on 32 vCPUs, summing to 11 h.", "VASP, AM05 single point with band energies (50 atoms, 16 k-points, bands at 135 k-points): 7.4 h on 32 vCPUs (Intel Xeon).", "Together these used 1046 vCPU-hours."]}}